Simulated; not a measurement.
{"formula": "Li3Cu2F7", "space_group": "Cmc2_1", "property": "magnetic ground state among collinear orders", "method": {"name": "r²SCAN", "program": "dft", "known_error": "On insulators without a U in our tests, it told rightly whether a magnet has a net moment or is an antiferromagnet in 124 of 135, missed measured ordered moments by 0.4 μB on average, and gave an order to 9 of 22 that really have none. Its competing phases and elements may have used any of our builds. Put on one zero, their energies agreed within 0.13 meV per atom in nine of ten, but about one magnetic run in fifty ended in another state."}, "notes": ["The moments are spins alone, and a site's is that within a sphere whose radius is about 0.4 of its atom's shortest bond.", "A label such as F2 counts that element's sites, in the structure's order."], "caution": "Some of these results are doubtful; see the notes after them.", "structure": {"cell": {"a": 17.685, "b": 5.322, "c": 5.171}, "sites": [["Li", "4a", 0, 0.2251, 0], ["Li", "8b", 0.2024, 0.2941, 0.0579], ["Cu", "8b", 0.1053, 0.2476, 0.5177], ["F", "4a", 0, 0.1273, 0.6155], ["F", "8b", 0.0755, 0.3867, 0.2007], ["F", "8b", 0.1386, 0.1068, 0.8277], ["F", "8b", 0.2083, 0.3674, 0.4325]], "relaxed_in": "r²SCAN", "starting_structure": "a calculated one from the Alexandria database"}, "values": {"magnetic_order": "antiferromagnetic", "kind_of_order_is_decided_in_this_method": true, "net_moment_μB_per_formula_unit": 0.0, "site_moments_μB": {"Cu": [0.76, -0.76], "F2": [0.06, -0.06], "F3": [0.06, -0.06], "F4": [0.05, -0.05]}, "list_of_orders": [{"order": "the ground state's order (spins opposed in none of the Cu–Cu pairs at 3.69 Å, 1/3 at 3.73 Å, all at 5.73 Å and all at 5.77 Å)", "energy_meV_per_magnetic_atom": -5.2}, {"order": "spins opposed in none of the Cu–Cu pairs at 3.69 Å, 1/3 at 3.73 Å, none at 5.73 Å and none at 5.77 Å", "energy_meV_per_magnetic_atom": -5.1}, {"order": "spins opposed in none of the Cu–Cu pairs at 3.69 Å, all at 3.73 Å, half at 5.73 Å and half at 5.77 Å", "energy_meV_per_magnetic_atom": -1.6}, {"order": "spins opposed in half of the Cu–Cu pairs at 3.69 Å, 2/3 at 3.73 Å, half at 5.73 Å and none at 5.77 Å", "energy_meV_per_magnetic_atom": -1.5}, {"order": "spins opposed in all of the Cu–Cu pairs at 3.69 Å, 1/3 at 3.73 Å, half at 5.73 Å and half at 5.77 Å", "energy_meV_per_magnetic_atom": -1.4}, {"order": "parallel spins", "energy_meV_per_magnetic_atom": 0}]}, "ground_state": {"method": "r²SCAN", "program": "dft", "energy_above_hull_meV_per_atom": 32}, "notes_on_the_results": {"notes": ["By their coarse meshes of k-points, the list's energies can be several meV off.", "Learned potentials relaxed some other structures of this formula and put them higher, and DFT didn't calculate them, so one may still be lower.", "Spins are parallel out to 3.69 Å, and opposed in 1/3 of the Cu–Cu pairs at 3.73 Å and in none at 5.17 Å. The spins form alternating (100) layers, 3.7 to 5.1 Å apart.", "This is the lowest state found from 20 collinear starts. The list's distances and energies, per Cu, are from rougher runs with fewer k-points, on the structure relaxed from parallel spins. With the full k-points, and relaxed only where that promised a gain, this state lies 5.2 meV per Cu below parallel spins. Relaxing this order promised next to no gain, so its structure is the one to which the parallel start relaxed. The list leaves out further states, from −1.5 up.", "Without a U, the gap in r²SCAN of a compound with moments on an open d shell can be several times too narrow."]}}